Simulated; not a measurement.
{"formula": "ErAuSn", "space_group": "P6_3mc", "property": "Bader charges", "method": {"name": "r²SCAN, with Bader's analysis of the density", "program": "our DFT code", "known_error": "In our tests on ten compounds of lanthanides with 4f in the core, our DFT code's charge on the lanthanide was 0.03 to 0.08 e higher than VASP's, and no other element's differed by more."}, "notes": ["A Bader charge is not an oxidation state: in a salt it's usually smaller, and in an alloy it also counts how the atoms share the space.", "Our own script averages the atoms' charges, and gives any maximum of the density on a bond between two like atoms of a non-metal or metalloid to those atoms.", "Electrons between the atoms, as in an electride, count as an atom's unless the density has a maximum there.", "The values leave out spin–orbit coupling.", "The remaining notes are on the crystal's structure and ground state.", "Er is calculated as trivalent, with its 4f electrons held in the core, so their moment and levels are left out. Its PAW file is pslibrary's, regenerated with an added f projector that was set by agreement with VASP.", "The ground state's values with spin–orbit coupling are our DFT code's without it, plus the changes that VASP finds in r²SCAN, since our DFT code can't add it with our PAW files that hold 4f electrons in the core."], "structure": {"cell": {"a": 4.638, "c": 7.413}, "sites": [["Er", "2a", 0, 0, 0], ["Au", "2b", "1/3", "2/3", 0.1645], ["Sn", "2b", "1/3", "2/3", 0.7728]], "relaxed_in": "r²SCAN", "starting_structure": "a calculated one from the Open Quantum Materials Database"}, "values": {"mean_charges_e": {"Er": 1.64, "Au": -1.38, "Sn": -0.26}, "mean_basin_volumes_Å3": {"Er": 16.7, "Au": 27.2, "Sn": 25.1}}, "ground_state": {"method": "r²SCAN", "program": "our DFT code", "energy_above_hull_meV_per_atom": 70, "magnetic_order_without_4f_moments": "none"}, "notes_on_the_results": {"notes": ["The remaining notes are on the crystal's structure and ground state.", "The crystal lies 70 meV per atom above another structure of this formula, a measured one (COD 1510129) in space group F-43m."]}, "run_times": {"this_property": ["Our DFT code, r²SCAN single point with Bader charges (6 atoms, 847 k-points): 25 s on 4 vCPUs (AMD EPYC)."]}}